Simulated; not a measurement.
{"formula": "Co2Ni3Pt4", "space_group": "C2/m", "property": "Bader charges", "method": {"name": "r²SCAN, with Bader's analysis of the density", "program": "our DFT code", "known_error": "In our tests on over 100 crystals, our DFT code's and VASP's mean charges of an element differed by 0.01 e in the median, and by about 0.3 e at most, in perchlorates, where our DFT code's match a calculation with all the electrons."}, "notes": ["Sites are numbered by element in the order of the structure's list, and are given only where an element's atoms differ by 0.05 e or more.", "A Bader charge is not an oxidation state: in a salt it's usually smaller, and in an alloy it also counts how the atoms share the space.", "Our own script averages the atoms' charges, and gives any maximum of the density on a bond between two like atoms of a non-metal or metalloid to those atoms.", "Electrons between the atoms, as in an electride, count as an atom's unless the density has a maximum there.", "The values leave out spin–orbit coupling.", "The remaining notes are on the crystal's structure and ground state.", "r²SCAN puts the magnetic metals Cr, Fe and Co too low in energy beside many of their compounds, so one that has been made can seem unstable, most of all where that element is among its competing phases.", "r²SCAN can give a metal moments that are too large, or that the real one lacks, and can choose the wrong order."], "values": {"mean_charges_e": {"Co": 0.4, "Ni": 0.31, "Pt": -0.43}, "charges_of_unlike_sites_e": {"Ni1": 0.38, "Ni2": 0.28}, "mean_basin_volumes_Å3": {"Co": 10.4, "Ni": 10.3, "Pt": 16.4}}, "structure": {"cell": {"a": 13.624, "b": 2.682, "c": 7.158, "beta": 116.02}, "sites": [["Co", "4i", 0.3248, 0, 0.0058], ["Ni", "2a", 0, 0, 0], ["Ni", "4i", 0.148, 0, 0.6753], ["Pt", "4i", 0.1886, 0, 0.3131], ["Pt", "4i", 0.4874, 0, 0.68]], "relaxed_in": "r²SCAN", "starting_structure": "a calculated one from the Alexandria database"}, "ground_state": {"method": "r²SCAN", "program": "our DFT code", "energy_above_hull_meV_per_atom": 47, "magnetic_order": "ferromagnetic"}, "run_times": {"this_property": ["Our DFT code, r²SCAN single point with Bader charges (9 atoms, 960 k-points, spin-polarised): 2.2 min on 16 vCPUs (AMD EPYC)."]}}